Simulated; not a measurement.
{"series": "Core levels of AlN(0001)", "what_changes": "how the surface is ended", "about": "These values are gathered from the members' own records, and the series may have further members that aren't given here. A pair of members is compared in the methods that have both. The methods disagree on it if two put it in opposite orders, each by more than any stated margin, and it's otherwise too close to tell if one is within that margin. Signs are counted likewise. A percentage is null where the mean size is within the margin. Agreement between methods doesn't show that they're right.", "quantities": [{"quantity": "shift from the substrate's own line, of a top atom of the substrate's cation, metal or semiconductor, in eV", "methods_and_checks": ["Plane-wave PAW DFT in VASP 6.6.1, as the difference of total energies with and without a core hole, corrected on a surface for the hole's periodic images. Each functional takes the same structure, which r²SCAN+rVV10 in our DFT code relaxed, mostly from a learned potential's proposal. Each element's binding energies are tied to one measured line, so the functionals' agreement on their size shows little, and it's their changes between members that test them. The runs have a frozen core, and on our test molecules r²SCAN's 2p shifts of Al, Si, P and S were on average 6 to 7% larger than all-electron PySCF's, by up to 0.6 eV, and some metals' were off by as large a share or more. A small shift whose initial- and final-state parts nearly cancel can be off by a larger one. A member with unlike atoms of an element gives the sort that its note names. Unless the quantity names an element, that atom can be of another element from one member to the next, as the one that binds comes first. Outside metals each face has its own zero, its vacuum level, so a change of binding energy between faces includes that of their potentials, and spectra wouldn't show it as it stands. Members can differ in their site and coverage, and their own records have the known errors."], "members": [{"member": "AlN(0001), with three F for every four top Al atoms", "note": "2p3/2 of Al bonded to 3 N and 2 F; its own record has a doubt; its sort is unchecked against measurements. Its polar slab has a field that, by a PBEsol test of one ending, lowers the top's lines against the substrate's own by roughly 0.55 eV, which can be most of a shift.", "r²SCAN": 1.29, "HSE06": 1.33, "PBEsol": 1.2}, {"member": "AlN(0001), with NH₂ on three in four of the top Al atoms and NH₃ on the rest", "note": "2p3/2 of Al bonded to 4 N; its own record has a doubt; its sort is unchecked against measurements. Its polar slab has a field that, by a PBEsol test of one ending, lowers the top's lines against the substrate's own by roughly 0.55 eV, which can be most of a shift.", "r²SCAN": -0.36, "HSE06": -0.37, "PBEsol": -0.35}, {"member": "AlN(0001), with OH on three in four of the top Al atoms and H₂O on the rest", "note": "2p3/2 of Al bonded to O and 3 N; its own record has a doubt; its sort is unchecked against measurements. Its polar slab has a field that, by a PBEsol test of one ending, lowers the top's lines against the substrate's own by roughly 0.55 eV, which can be most of a shift.", "r²SCAN": -0.21, "HSE06": -0.21, "PBEsol": -0.21}], "agreement": {"margin": 0.1, "all methods": {"on_each_member's_sign": {"agree": 3, "disagree": 0}, "on_each_pair's_order": {"agree": 3, "disagree": 0}}, "HSE06 against r²SCAN": {"on_each_member's_sign": {"agree": 3, "disagree": 0}, "on_each_pair's_order": {"agree": 3, "disagree": 0}, "mean_difference": 0.01, "mean_absolute_difference_as_percent_of_the_mean_size": 2.7, "mean_absolute_difference_in_changes_between_members_as_percent_of_their_mean_size": 3.0}, "PBEsol against r²SCAN": {"on_each_member's_sign": {"agree": 3, "disagree": 0}, "on_each_pair's_order": {"agree": 3, "disagree": 0}, "mean_difference": -0.0267, "mean_absolute_difference_as_percent_of_the_mean_size": 5.4, "mean_absolute_difference_in_changes_between_members_as_percent_of_their_mean_size": 6.1}}}, {"quantity": "shift from the substrate's own line, of a top atom of the substrate's anion, in eV", "methods_and_checks": ["Plane-wave PAW DFT in VASP 6.6.1, as the difference of total energies with and without a core hole, corrected on a surface for the hole's periodic images. Each functional takes the same structure, which r²SCAN+rVV10 in our DFT code relaxed, mostly from a learned potential's proposal. Each element's binding energies are tied to one measured line, so the functionals' agreement on their size shows little, and it's their changes between members that test them. The runs have a frozen core, and on our test molecules r²SCAN's 2p shifts of Al, Si, P and S were on average 6 to 7% larger than all-electron PySCF's, by up to 0.6 eV, and some metals' were off by as large a share or more. A small shift whose initial- and final-state parts nearly cancel can be off by a larger one. A member with unlike atoms of an element gives the sort that its note names. Unless the quantity names an element, that atom can be of another element from one member to the next, as the one that binds comes first. Outside metals each face has its own zero, its vacuum level, so a change of binding energy between faces includes that of their potentials, and spectra wouldn't show it as it stands. Members can differ in their site and coverage, and their own records have the known errors."], "members": [{"member": "AlN(0001), with three F for every four top Al atoms", "note": "1s of N bonded to 4 Al; the mean of 5 at -0.45 and 7 at 0.06 in r²SCAN; its own record has a doubt; its sort is unchecked against measurements. Its polar slab has a field that, by a PBEsol test of one ending, lowers the top's lines against the substrate's own by roughly 0.55 eV, which can be most of a shift.", "r²SCAN": -0.15, "HSE06": -0.14, "PBEsol": -0.14}, {"member": "AlN(0001), with NH₂ on three in four of the top Al atoms and NH₃ on the rest", "note": "1s of N bonded to 2 H and Al; its own record has a doubt; its sort is unchecked against measurements. Its polar slab has a field that, by a PBEsol test of one ending, lowers the top's lines against the substrate's own by roughly 0.55 eV, which can be most of a shift.", "r²SCAN": 0.8, "HSE06": 0.72, "PBEsol": 0.72}, {"member": "AlN(0001), with OH on three in four of the top Al atoms and H₂O on the rest", "note": "1s of N bonded to 4 Al; its own record has a doubt; its sort is unchecked against measurements. Its polar slab has a field that, by a PBEsol test of one ending, lowers the top's lines against the substrate's own by roughly 0.55 eV, which can be most of a shift.", "r²SCAN": -0.16, "HSE06": -0.16, "PBEsol": -0.15}], "agreement": {"margin": 0.1, "all methods": {"on_each_member's_sign": {"agree": 3, "disagree": 0}, "on_each_pair's_order": {"agree": 2, "disagree": 0, "too_close_to_tell": 1}}, "HSE06 against r²SCAN": {"on_each_member's_sign": {"agree": 3, "disagree": 0}, "on_each_pair's_order": {"agree": 2, "disagree": 0, "too_close_to_tell": 1}, "mean_difference": -0.0233, "mean_absolute_difference_as_percent_of_the_mean_size": 8.1, "mean_absolute_difference_in_changes_between_members_as_percent_of_their_mean_size": 9.4}, "PBEsol against r²SCAN": {"on_each_member's_sign": {"agree": 3, "disagree": 0}, "on_each_pair's_order": {"agree": 2, "disagree": 0, "too_close_to_tell": 1}, "mean_difference": -0.02, "mean_absolute_difference_as_percent_of_the_mean_size": 9.0, "mean_absolute_difference_in_changes_between_members_as_percent_of_their_mean_size": 9.4}}}]}